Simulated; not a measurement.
{"material": "RuAl(110) on LaB₆(111) (calcium hexaboride structure)", "family": "metal films on borides", "design": {"metal": "RuAl(110)", "substrate": "LaB6(111)"}, "interface": "RuAl(110) on LaB₆(111) (calcium hexaboride structure)", "metal_structure": "caesium chloride", "model": "A clean film on a clean face, at 0 K. It is strained to a common cell with at least six of its atoms to a layer, and never to a smaller one or a multiple of that, even where the two lattices match, so it usually meets the face at many different sites. The work of adhesion is the work to part them, or twice the metal's surface energy if that is less. The contact angle follows from it by the Young–Dupré equation.", "method": "r²SCAN+rVV10 with PAW at 450 eV, in the DFT code. The learned potential PET-MAD searched for the face's reconstruction and the film's placing, and DFT relaxed the lowest that it found, with the ceramic's lower half held and the film's outer layers rigid. There is no dipole correction. Each material's crystal and surface energy, and an insulator's band edges, were calculated once beforehand, and aren't among this design's timed runs.", "check_against_measurements": {"summary": "The work of adhesion was compared with published wetting, mostly read at second hand (Samsonov 1973, Passerone 2006 and 2007, and others). Nearly all is of liquid drops, whose works were divided by 0.78, the median ratio of the liquids' measured tensions to the calculated surface energies. On 18 pairs, changes were 1.21 J/m² off, against 1.36 for predicting none. All 18 were calculated to wet fully, though 13 were measured at over 90°, perhaps on oxidised faces. Each value is then twice the metal's surface energy, whatever the substrate. With one disputed pair, Cu on TiB₂, the method is no better than predicting no change. The height is unchecked. Those pairs are all on TiB₂, ZrB₂ and HfB₂, so the other borides are unchecked, as are films of Sb, Bi and compounds.", "properties": {"work of adhesion": {"bar": "missed, with an error in a change of 1.21 J/m² where at most 0.45 was allowed, and 55% of signs right where 80% were needed", "least_change_taken_as_resolved": "1.3 J/m²"}}}, "warnings": ["The film is perfectly ordered, and none of its elements is let gather at a face. Its contact angle is only formal."], "caution": "Some of these results are doubtful; see the notes after them.", "work_of_adhesion_J_per_m2": 2.59, "work_to_part_J_per_m2": 2.59, "work_to_part_before_sides_relax_J_per_m2": 3.88, "work_to_part_by_PET_MAD_J_per_m2": 2.23, "given_back_as_sides_relax_J_per_m2": {"film": 0.57, "ceramic": 0.72}, "contact_angle_degrees": 92, "metal_surface_energy_J_per_m2": 2.7, "ceramic_surface_energy_mean_of_both_faces_J_per_m2": 1.83, "first_layer_above_highest_ceramic_atom_angstrom": 1.75, "first_layer_to_nearest_ceramic_atom": {"Al–B": {"least_angstrom": 2.22, "mean_angstrom": 2.48, "film_atoms": 10, "film_atoms_near_the_least": 6, "near_means_within_angstrom": 0.35}, "Al–La": {"least_angstrom": 3.2, "mean_angstrom": 3.37, "film_atoms": 10, "film_atoms_near_the_least": 8, "near_means_within_angstrom": 0.35}, "Ru–B": {"least_angstrom": 2.09, "mean_angstrom": 2.47, "film_atoms": 10, "film_atoms_near_the_least": 8, "near_means_within_angstrom": 0.35}, "Ru–La": {"least_angstrom": 2.54, "mean_angstrom": 3.34, "film_atoms": 10, "film_atoms_near_the_least": 3, "near_means_within_angstrom": 0.35}}, "in_the_top_angstrom_of_a_cell_of_the_bare_face": "6 B and 1 La", "area_angstrom2": 119.1, "film_principal_strains": [-0.0151, -0.035], "angle_as_laid_between_film_shortest_in_plane_bond_and_face_shortest_repeat_degrees": 5.8, "k_mesh": [4, 2, 1], "crystals": ["LaB₆ is indexed in Pm-3m, with a = 4.147 Å, as DFT relaxed it. It started from the Crystallography Open Database's entry 2104747, which PET-MAD relaxed first.", "RuAl is indexed in Pm-3m, with a = 2.977 Å, as DFT relaxed it. It started from the Crystallography Open Database's entry 1527371, which PET-MAD relaxed first."], "structure_relaxed_by_PET_MAD": {"cell_angstrom": [[5.864, 0.0, 0.0], [-0.0, 20.315, 0.0], [0.0, 0.0, 27.446]], "elements": ["B", "B", "B", "B", "B", "B", "B", "B", "B", "B", "B", "B", "La", "La", "La", "La", "B", "B", "B", "B", "B", "B", "B", "B", "B", "B", "B", "B", "B", "B", "B", "B", "B", "B", "B", "B", "B", "B", "B", "B", "La", "La", "La", "La", "B", "B", "B", "B", "B", "B", "B", "B", "B", "B", "B", "B", "B", "B", "B", "B", "B", "B", "B", "B", "B", "B", "B", "B", "La", "La", "La", "La", "B", "B", "B", "B", "B", "B", "B", "B", "B", "B", "B", "B", "B", "B", "B", "B", "B", "B", "B", "B", "B", "B", "B", "B", "La", "La", "La", "La", "B", "B", "B", "B", "B", "B", "B", "B", "B", "B", "B", "B", "Al", "Al", "Al", "Al", "Al", "Al", "Al", "Al", "Al", "Al", "Ru", "Ru", "Ru", "Ru", "Ru", "Ru", "Ru", "Ru", "Ru", "Ru", "Al", "Al", "Al", "Al", "Al", "Al", "Al", "Al", "Al", "Al", "Ru", "Ru", "Ru", "Ru", "Ru", "Ru", "Ru", "Ru", "Ru", "Ru", "Al", "Al", "Al", "Al", "Al", "Al", "Al", "Al", "Al", "Al", "Ru", "Ru", "Ru", "Ru", "Ru", "Ru", "Ru", "Ru", "Ru", "Ru", "Al", "Al", "Al", "Al", "Al", "Al", "Al", "Al", "Al", "Al", "Ru", "Ru", "Ru", "Ru", "Ru", "Ru", "Ru", "Ru", "Ru", "Ru"], "positions_angstrom": [[3.741, 14.77, 5.5], [0.809, 19.849, 5.5], [3.741, 4.613, 5.5], [0.809, 9.692, 5.5], [0.0, 11.091, 5.501], [2.933, 16.17, 5.501], [0.0, 0.933, 5.501], [2.933, 6.012, 5.501], [2.125, 14.77, 5.502], [5.057, 19.848, 5.502], [2.125, 4.612, 5.502], [5.057, 9.691, 5.502], [2.932, 11.85, 5.956], [5.864, 16.929, 5.956], [2.932, 1.693, 5.956], [5.864, 6.772, 5.956], [4.993, 14.047, 6.272], [2.061, 19.126, 6.272], [4.993, 3.889, 6.272], [2.061, 8.968, 6.272], [5.864, 12.537, 6.272], [2.932, 17.616, 6.272], [5.864, 2.379, 6.272], [2.932, 7.458, 6.272], [0.872, 14.047, 6.273], [3.804, 19.126, 6.273], [0.872, 3.889, 6.273], [3.804, 8.968, 6.273], [0.881, 13.034, 7.732], [3.814, 18.113, 7.732], [0.881, 2.876, 7.732], [3.814, 7.955, 7.732], [5.864, 14.561, 7.731], [2.932, 19.64, 7.731], [5.864, 4.404, 7.731], [2.932, 9.483, 7.731], [4.982, 13.034, 7.731], [2.05, 18.113, 7.731], [4.982, 2.877, 7.731], [2.05, 7.955, 7.731], [0.002, 10.155, 8.316], [2.934, 15.234, 8.316], [0.002, 20.313, 8.316], [2.934, 5.076, 8.316], [2.052, 12.358, 8.723], [4.984, 17.437, 8.723], [2.052, 2.201, 8.723], [4.984, 7.28, 8.723], [2.932, 10.834, 8.723], [-0.0, 15.913, 8.723], [2.932, 0.677, 8.723], [-0.0, 5.756, 8.723], [3.812, 12.358, 8.723], [0.88, 17.437, 8.723], [3.812, 2.201, 8.723], [0.88, 7.28, 8.723], [3.808, 11.345, 10.134], [0.889, 16.406, 10.168], [3.81, 1.172, 10.145], [0.88, 6.276, 10.21], [2.932, 12.879, 10.145], [-0.001, 17.911, 10.16], [2.932, 2.719, 10.188], [-0.0, 7.787, 10.186], [2.055, 11.345, 10.133], [4.975, 16.404, 10.169], [2.057, 1.17, 10.146], [4.985, 6.276, 10.21], [5.871, 13.563, 10.823], [2.938, 18.608, 10.903], [5.869, 3.402, 10.786], [2.936, 8.442, 10.927], [4.988, 10.686, 11.104], [2.064, 15.734, 11.216], [4.979, 0.425, 11.08], [2.053, 5.621, 11.271], [2.931, 14.217, 11.19], [5.865, 19.246, 11.143], [2.931, 4.107, 11.226], [5.864, 9.149, 11.182], [0.874, 10.686, 11.104], [3.799, 15.733, 11.216], [0.886, 0.426, 11.082], [3.811, 5.62, 11.271], [3.834, 14.678, 12.65], [0.872, 19.797, 12.595], [3.806, 4.581, 12.715], [0.908, 9.736, 12.559], [5.862, 11.271, 12.477], [2.931, 16.221, 12.73], [5.863, 0.97, 12.448], [2.932, 6.147, 12.812], [2.027, 14.679, 12.648], [4.99, 19.797, 12.593], [2.058, 4.582, 12.714], [4.954, 9.736, 12.56], [2.93, 11.893, 12.833], [5.867, 16.84, 12.856], [2.934, 1.706, 12.994], [5.861, 6.712, 13.204], [4.93, 13.957, 13.72], [1.71, 18.932, 13.775], [5.007, 3.731, 13.545], [2.068, 9.256, 13.651], [-0.002, 12.506, 13.569], [2.925, 17.685, 13.563], [-0.0, 2.325, 13.285], [2.93, 7.699, 13.773], [0.929, 13.959, 13.721], [4.143, 18.934, 13.771], [0.856, 3.732, 13.544], [3.794, 9.253, 13.65], [4.45, 32.874, 15.561], [4.378, 28.822, 15.654], [4.384, 24.809, 15.653], [4.448, 20.744, 15.637], [4.353, 37.005, 15.659], [7.277, 32.874, 15.563], [7.352, 28.82, 15.653], [7.344, 24.81, 15.651], [7.279, 20.743, 15.635], [7.375, 37.005, 15.661], [5.862, 35.052, 15.502], [5.865, 30.701, 14.57], [5.864, 26.834, 15.685], [5.864, 22.855, 15.367], [5.864, 18.683, 15.355], [2.929, 34.921, 14.839], [2.932, 30.859, 15.358], [2.933, 26.786, 15.487], [2.931, 22.718, 15.605], [2.932, 18.772, 15.49], [4.396, 34.963, 17.702], [4.382, 30.917, 17.681], [4.36, 26.842, 17.75], [4.416, 22.772, 17.714], [4.409, 18.718, 17.72], [7.332, 34.962, 17.7], [7.347, 30.918, 17.68], [7.368, 26.842, 17.75], [7.312, 22.772, 17.715], [7.319, 18.717, 17.72], [5.863, 32.933, 17.652], [5.865, 28.911, 17.667], [5.864, 24.819, 17.712], [5.864, 20.748, 17.699], [5.864, 37.008, 17.708], [2.932, 32.95, 17.586], [2.932, 28.886, 17.692], [2.932, 24.783, 17.73], [2.931, 20.739, 17.718], [2.932, 36.99, 17.684], [4.398, 32.94, 19.841], [4.398, 28.877, 19.841], [4.398, 24.814, 19.841], [4.398, 20.751, 19.841], [4.398, 37.003, 19.841], [7.33, 32.94, 19.841], [7.33, 28.877, 19.841], [7.33, 24.814, 19.841], [7.33, 20.751, 19.841], [7.33, 37.003, 19.841], [5.864, 34.972, 19.841], [5.864, 30.909, 19.841], [5.864, 26.846, 19.841], [5.864, 22.783, 19.841], [5.864, 18.72, 19.841], [2.932, 34.972, 19.841], [2.932, 30.909, 19.841], [2.932, 26.846, 19.841], [2.932, 22.783, 19.841], [2.932, 18.72, 19.841], [4.398, 34.972, 21.946], [4.398, 30.909, 21.946], [4.398, 26.846, 21.946], [4.398, 22.783, 21.946], [4.398, 18.72, 21.946], [7.33, 34.972, 21.946], [7.33, 30.909, 21.946], [7.33, 26.846, 21.946], [7.33, 22.783, 21.946], [7.33, 18.72, 21.946], [5.864, 32.94, 21.946], [5.864, 28.877, 21.946], [5.864, 24.814, 21.946], [5.864, 20.751, 21.946], [5.864, 37.003, 21.946], [2.932, 32.94, 21.946], [2.932, 28.877, 21.946], [2.932, 24.814, 21.946], [2.932, 20.751, 21.946], [2.932, 37.003, 21.946]]}, "structure_relaxed_by_DFT": {"cell_angstrom": [[5.864, 0.0, 0.0], [-0.0, 20.315, 0.0], [0.0, 0.0, 27.446]], "elements": ["B", "B", "B", "B", "B", "B", "B", "B", "B", "B", "B", "B", "La", "La", "La", "La", "B", "B", "B", "B", "B", "B", "B", "B", "B", "B", "B", "B", "B", "B", "B", "B", "B", "B", "B", "B", "B", "B", "B", "B", "La", "La", "La", "La", "B", "B", "B", "B", "B", "B", "B", "B", "B", "B", "B", "B", "B", "B", "B", "B", "B", "B", "B", "B", "B", "B", "B", "B", "La", "La", "La", "La", "B", "B", "B", "B", "B", "B", "B", "B", "B", "B", "B", "B", "B", "B", "B", "B", "B", "B", "B", "B", "B", "B", "B", "B", "La", "La", "La", "La", "B", "B", "B", "B", "B", "B", "B", "B", "B", "B", "B", "B", "Al", "Al", "Al", "Al", "Al", "Al", "Al", "Al", "Al", "Al", "Ru", "Ru", "Ru", "Ru", "Ru", "Ru", "Ru", "Ru", "Ru", "Ru", "Al", "Al", "Al", "Al", "Al", "Al", "Al", "Al", "Al", "Al", "Ru", "Ru", "Ru", "Ru", "Ru", "Ru", "Ru", "Ru", "Ru", "Ru", "Al", "Al", "Al", "Al", "Al", "Al", "Al", "Al", "Al", "Al", "Ru", "Ru", "Ru", "Ru", "Ru", "Ru", "Ru", "Ru", "Ru", "Ru", "Al", "Al", "Al", "Al", "Al", "Al", "Al", "Al", "Al", "Al", "Ru", "Ru", "Ru", "Ru", "Ru", "Ru", "Ru", "Ru", "Ru", "Ru"], "positions_angstrom": [[3.741, 14.77, 5.5], [0.809, 19.849, 5.5], [3.741, 4.613, 5.5], [0.809, 9.692, 5.5], [0.0, 11.091, 5.501], [2.933, 16.17, 5.501], [0.0, 0.933, 5.501], [2.933, 6.012, 5.501], [2.125, 14.77, 5.502], [5.057, 19.848, 5.502], [2.125, 4.612, 5.502], [5.057, 9.691, 5.502], [2.932, 11.85, 5.956], [5.864, 16.929, 5.956], [2.932, 1.693, 5.956], [5.864, 6.772, 5.956], [4.993, 14.047, 6.272], [2.061, 19.126, 6.272], [4.993, 3.889, 6.272], [2.061, 8.968, 6.272], [5.864, 12.537, 6.272], [2.932, 17.616, 6.272], [5.864, 2.379, 6.272], [2.932, 7.458, 6.272], [0.872, 14.047, 6.273], [3.804, 19.126, 6.273], [0.872, 3.889, 6.273], [3.804, 8.968, 6.273], [0.881, 13.034, 7.732], [3.814, 18.113, 7.732], [0.881, 2.876, 7.732], [3.814, 7.955, 7.732], [5.864, 14.561, 7.731], [2.932, 19.64, 7.731], [5.864, 4.404, 7.731], [2.932, 9.483, 7.731], [4.982, 13.034, 7.731], [2.05, 18.113, 7.731], [4.982, 2.877, 7.731], [2.05, 7.955, 7.731], [0.002, 10.155, 8.316], [2.934, 15.234, 8.316], [0.002, 20.313, 8.316], [2.934, 5.076, 8.316], [2.052, 12.358, 8.723], [4.984, 17.437, 8.723], [2.052, 2.201, 8.723], [4.984, 7.28, 8.723], [2.932, 10.834, 8.723], [0.0, 15.913, 8.723], [2.932, 0.677, 8.723], [0.0, 5.756, 8.723], [3.812, 12.358, 8.723], [0.88, 17.437, 8.723], [3.812, 2.201, 8.723], [0.88, 7.28, 8.723], [3.811, 11.342, 10.132], [0.888, 16.401, 10.164], [3.813, 1.178, 10.154], [0.883, 6.276, 10.192], [2.932, 12.874, 10.143], [-0.0, 17.914, 10.162], [2.932, 2.728, 10.189], [-0.0, 7.79, 10.17], [2.054, 11.342, 10.132], [4.977, 16.401, 10.163], [2.05, 1.178, 10.154], [4.981, 6.276, 10.192], [5.864, 13.523, 10.691], [2.931, 18.59, 10.705], [5.862, 3.385, 10.691], [2.932, 8.495, 10.734], [4.996, 10.682, 11.076], [2.059, 15.724, 11.177], [4.972, 0.437, 11.096], [2.044, 5.634, 11.238], [2.932, 14.202, 11.157], [5.864, 19.254, 11.13], [2.931, 4.113, 11.205], [5.864, 9.148, 11.144], [0.869, 10.682, 11.076], [3.806, 15.724, 11.177], [0.891, 0.437, 11.096], [3.818, 5.634, 11.238], [3.855, 14.667, 12.607], [0.866, 19.788, 12.598], [3.808, 4.608, 12.69], [0.917, 9.725, 12.538], [5.864, 11.262, 12.472], [2.932, 16.221, 12.676], [5.864, 0.972, 12.475], [2.931, 6.187, 12.73], [2.01, 14.667, 12.607], [4.997, 19.788, 12.598], [2.052, 4.608, 12.69], [4.947, 9.725, 12.538], [2.932, 11.871, 12.813], [5.864, 16.814, 12.85], [2.93, 1.768, 12.978], [5.862, 6.792, 13.13], [4.942, 13.962, 13.684], [1.777, 18.944, 13.715], [5.021, 3.796, 13.506], [2.063, 9.238, 13.612], [0.0, 12.5, 13.545], [2.932, 17.687, 13.476], [-0.001, 2.368, 13.266], [2.932, 7.704, 13.702], [0.922, 13.962, 13.684], [4.086, 18.944, 13.715], [0.839, 3.797, 13.504], [3.802, 9.238, 13.613], [4.446, 32.929, 15.534], [4.371, 28.803, 15.628], [4.374, 24.79, 15.66], [4.449, 20.755, 15.638], [4.346, 37.048, 15.687], [7.283, 32.929, 15.534], [7.358, 28.803, 15.627], [7.356, 24.789, 15.659], [7.28, 20.755, 15.638], [7.383, 37.048, 15.687], [5.864, 35.114, 15.492], [5.864, 30.731, 14.587], [5.864, 26.81, 15.651], [5.865, 22.853, 15.344], [5.864, 18.693, 15.301], [2.932, 35.001, 14.782], [2.932, 30.878, 15.35], [2.932, 26.768, 15.401], [2.933, 22.725, 15.642], [2.932, 18.794, 15.466], [4.396, 34.98, 17.684], [4.389, 30.93, 17.66], [4.353, 26.85, 17.713], [4.424, 22.782, 17.711], [4.41, 18.733, 17.691], [7.333, 34.98, 17.684], [7.34, 30.93, 17.66], [7.376, 26.85, 17.712], [7.306, 22.782, 17.711], [7.319, 18.733, 17.691], [5.864, 32.961, 17.631], [5.864, 28.912, 17.631], [5.865, 24.836, 17.707], [5.865, 20.759, 17.686], [5.864, 37.018, 17.701], [2.932, 32.951, 17.56], [2.932, 28.897, 17.676], [2.932, 24.796, 17.726], [2.932, 20.744, 17.709], [2.932, 37.012, 17.698], [4.398, 32.95, 19.813], [4.398, 28.887, 19.813], [4.398, 24.824, 19.813], [4.398, 20.761, 19.813], [4.398, 37.013, 19.813], [7.33, 32.95, 19.813], [7.33, 28.887, 19.813], [7.33, 24.824, 19.813], [7.33, 20.761, 19.813], [7.33, 37.013, 19.813], [5.864, 34.981, 19.813], [5.864, 30.918, 19.813], [5.864, 26.855, 19.813], [5.864, 22.792, 19.813], [5.864, 18.729, 19.813], [2.932, 34.981, 19.813], [2.932, 30.918, 19.813], [2.932, 26.855, 19.813], [2.932, 22.792, 19.813], [2.932, 18.729, 19.813], [4.398, 34.981, 21.918], [4.398, 30.918, 21.918], [4.398, 26.855, 21.918], [4.398, 22.792, 21.918], [4.398, 18.729, 21.918], [7.33, 34.981, 21.918], [7.33, 30.918, 21.918], [7.33, 26.855, 21.918], [7.33, 22.792, 21.918], [7.33, 18.729, 21.918], [5.864, 32.95, 21.918], [5.864, 28.887, 21.918], [5.864, 24.824, 21.918], [5.864, 20.761, 21.918], [5.864, 37.013, 21.918], [2.932, 32.95, 21.918], [2.932, 28.887, 21.918], [2.932, 24.824, 21.918], [2.932, 20.761, 21.918], [2.932, 37.013, 21.918]]}, "notes_on_the_results": {"warnings": ["The first layer has been pulled out of shape. For 1 of its 10 Ru, the nearest atom of the film's other layers is 3.41 Å away, against 2.57 Å as it was laid. Parting the film just behind that layer wasn't calculated.", "The ceramic's top, from which the height is taken, is at its highest B, and 0.33 Å above the bare face's. Of the atoms in its outer 1 Å, 11 of 24 B have risen by 0.11 to 0.33 Å, 1 of 4 La has risen by 0.20 Å, 3 of 24 B have sunk by 0.12 to 0.15 Å and 1 of 4 La has sunk by 0.12 Å. The rest have kept their heights within 0.1 Å."]}, "run_times": ["search of a film's placings with PET-MAD (192 atoms): 102 s on 16 vCPUs (Intel Xeon).", "r²SCAN+rVV10 relaxation of a slab, 5 runs (80 to 192 atoms): 96 to 1,057 s each on 16 vCPUs (AMD EPYC, Intel Xeon)."]}